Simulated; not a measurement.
{"step": "H2O2* + O* → OOH* + OH*", "covered_by": "O*, 12 in the cell, or 10.7 a nm²", "face": "Mo(110)", "about": "Part of a network of reactions for the thermal atomic layer deposition of Mo on itself. The slab was cut from the crystal at rev-vdW-DF2's lattice (a = 3.149 Å), and is 6.7 Å thick, with its lowest 50% of atoms held. In rev-vdW-DF2's tests of this slab with Cl, CO and an adatom, a finer k-mesh than the energies' moved an energy of adsorption by up to 0.03 eV (1.5%), a wider cell (where the site was the same) by 0.02 eV (0.8%), and more held layers by 0.02 eV (0.9%), where the percentages are of those energies' mean size. ", "method": "Plane-wave PAW DFT in our DFT code. rev-vdW-DF2 made the structures and vibrations, from starts that learned potentials proposed, and r²SCAN+rVV10, optB88-vdW and RPBE are single points on those structures. optB88-vdW is close kin to rev-vdW-DF2, so their agreement shows little. RPBE has no dispersion, so it binds large fragments too weakly, to the slab and to each other. A star marks what is adsorbed. Energies are electronic, with no zero-point energy unless they say so. PET-MAD ran with D3 dispersion. The slab is Mo64, with its lowest 32 atoms held, in a cell of 1.12 nm² by 22.5 Å, with a dipole correction. Its k-mesh is 2×2 shifted for structures and 3×3 for energies, which are extrapolated from a Gaussian smearing of 0.2 eV. Each energy had a search for lower electronic states. rev-vdW-DF2's also tested for a magnet, and the other methods have spin only where it found one. In a bond or a structure the slab's atoms are marked (s) and the layer's (l), and z is from the slab's highest atom under the layer alone. Atoms count as bonded within 1.22 times the sum of their covalent radii plus 0.1 Å, and hollows of different stacking aren't told apart. Wavenumbers are with the slab held still, so by the reduced mass the stretch of a bond to one of its atoms is too low, by up to about half where that atom is much the lighter. The layer is held still too, so the stretch of a heavy atom's bond to one of its light atoms can be several times too low. The layer's copies are spectators, and whatever the equation names is added to them. Every structure has that same count, which stay whole on the slab but are arranged anew, and its energy is taken against the layer alone, as its own search arranged it, which needn't be the lowest way. What is added can squeeze the spectators into the rest of a small cell, which can cost more than on a wide face at this coverage. Only a metal atom that is added, bare or in a complex, may bond to spectators, and not if one of its ligands is their like. Any other bond to one counts as another species, and so as another step. Whether such a layer would form, or last at a process's temperature, isn't tested here. Each reactant and product is at its lowest found, in a cell of its own with the whole layer.", "the_layer_alone_in_rev-vdW-DF2": {"copies_by_their_bonds": {"O to 3 Mo": 11, "O to 4 Mo": 1}}, "search": "The learned potential PET-MAD began 18 scans and 40 guesses with the bonds half made, tried tops in 32 further arrangements of the spectators, and refined the lowest. DFT tried 2 of its lowest paths, and a lower one may exist. Moves between sites, of the spectators too, are taken to be faster than the step.", "known_errors": ["Against 15 barriers of small molecules on Ru, Rh, Ir and NiAl, derived from measurements (three are those of functionals that match molecular beams, one of them RPBE), the mean absolute error was 0.41 eV (46% of the mean size) in rev-vdW-DF2, 0.50 (55%) in r²SCAN+rVV10, 0.35 (39%) in optB88-vdW and 0.16 (18%) in RPBE. On average rev-vdW-DF2 put the 7 from the gas 0.56 eV (77%) too low, the 5 splittings on the surface 0.29 eV (31%) too low and the 3 recombinations 0.28 eV (22%) too high. In rev-vdW-DF2, 29 differences between them of over 0.2 eV (0.87 on average) were 58% off, and 86% had the right sign. So rev-vdW-DF2 missed our pass mark (0.2 eV and 25%, with differences under 50% off and 85% right in sign). RPBE met it. Trends between faces are barely tested. No measured case had a halogen, a precursor or a large ligand, or was on Mo or a silicide.", "That check is of clean faces. Among spectators only two values were checked, water's binding among O on Ru and CO's barrier to burning among O on Rh (with 0.44 of a layer, against the measured 0.5), and the mean absolute error was 0.18 eV (20% of the mean size) in rev-vdW-DF2, 0.33 (37%) in r²SCAN+rVV10, 0.18 (21%) in optB88-vdW and 0.27 (30%) in RPBE. These are too few for a pass.", "A lower arrangement may exist. A fragment that is no step's reactant has seldom had such a start.", "Of 161 random states and tops on covered faces, a search twice as long from another seed found one lower by over 0.1 eV for 29 (18%), by 1.12 eV at most, and only a higher one for 25. It found one for 1 of the 2 that had none.", "In 14 random cases with no spin in the narrower cells, VASP's r²SCAN+rVV10 gave the saddles' heights over their two ends within 0.008 eV of this program's on average (1.0% of their mean size), and 0.04 eV at worst."], "outcome": "On the lowest proposed path DFT couldn't converge this step's saddle, so the barrier is only an estimate, which may be too high or too low. The top is no stationary point: DFT relaxed it with its reacting coordinates held where PET-MAD's path was highest, and with springs on any other bond within the adsorbate that was about to part. ", "reaction_energy_eV": {"covered": {"rev-vdW-DF2": -0.64, "r²SCAN+rVV10": -0.62, "optB88-vdW": -0.64, "RPBE": -0.48, "range": "0.16 eV, 27% of their mean size (0.02 eV without RPBE)", "signs": "agree"}}, "in_rev-vdW-DF2": {"apart": {"H2O2*": "O to 1 Mo", "O*": "O to 3 Mo", "OH*": "O to 3 Mo", "OOH*": "O to 3 Mo"}, "at_the_top": {"bonds_to_the_slab_Å": {"O3–Mo(s)": [2.25, 2.26], "O5–Mo(s)": [2.06, 2.1, 2.15]}, "own_bonds_Å": {"O1–H2": 0.99, "O1–O3": 1.51, "O3–H4": 1.14}, "bader_charge_e": -1.1, "bader_charges_e": {"O1": -0.55, "H2": 0.58, "O3": -0.68, "H4": 0.62, "O5": -1.08}, "work_function_eV": {"the_layer_alone": 5.94, "with_it": 5.76}, "wavenumbers_cm-1": "893i 47 146 211 268 316 397 457 526 636 688 1143 1303 1712 3340", "to_the_nearest_spectators_Å": ["H2–O(l) 2.03", "O5–O(l) 2.67", "O1–O(l) 2.84"]}}, "notes": ["The clean face's top is no saddle."], "doubts": ["Some of these results are doubtful; see the notes after them."], "notes_on_the_results": {"doubts": ["In rev-vdW-DF2 3 of 5 starts of H2O2* didn't stay as they were. The lowest of those became 2 OH*, 4.57 eV below the given state, which may be short-lived.", "OOH* has a pose 0.17 eV lower in rev-vdW-DF2 that counts as broken, though its O–O distance is only 1.83 Å, so its energy depends on where a bond is taken to end.", "OOH* has no bond to the surface, but a Bader charge of -0.75 e in rev-vdW-DF2. The energy of such a transfer of charge depends on the cell's area, and these functionals tend to overstate it.", "In rev-vdW-DF2 2 of 5 starts of OOH* didn't stay as they were. The lowest of those became OH* + O*, 2.46 eV below the given state, which may be short-lived."]}, "run_times": ["a search for a fragment's layers with the learned potential PET-MAD (89 atoms): 1,288 s on 16 vCPUs (AMD EPYC).", "anneals by molecular dynamics, and relaxations with a learned potential, and not DFT (76 atoms): 125 s on one shared H100.", "relaxations with a learned potential, and not DFT (76 atoms): 2 s on one shared H100.", "rev-vdW-DF2 relaxation of a slab in our DFT code, 5 runs (76 atoms): 40 to 69 s each on 16 vCPUs (AMD EPYC).", "rev-vdW-DF2 single point on a slab in our DFT code, with a search for lower electronic states, 3 runs (76 to 81 atoms): 17 to 1,176 s each on 16 vCPUs (AMD EPYC, Intel Xeon).", "a search for a fragment's poses with the learned potential PET-MAD (68 atoms): 184 s on 16 vCPUs (AMD EPYC).", "a search for a step's saddles with the learned potential PET-MAD, 2 runs (69 to 81 atoms): 1,903 to 4,434 s each on 16 vCPUs (Intel Xeon).", "a search for a fragment's poses among spectators with the learned potential PET-MAD (80 atoms): 370 s on 16 vCPUs (AMD EPYC).", "rev-vdW-DF2 search for a saddle and its ends in our DFT code, with the learned potential PET-MAD choosing the steps (81 atoms): 1,792 s on 16 vCPUs (AMD EPYC).", "r²SCAN+rVV10 single point on a slab in our DFT code, with a search for lower electronic states, 2 runs (76 to 81 atoms): 117 to 226 s each on 16 vCPUs (AMD EPYC, Intel Xeon).", "optB88-vdW single point on a slab in our DFT code, with a search for lower electronic states, 2 runs (76 to 81 atoms): 35 to 154 s each on 16 vCPUs (AMD EPYC, Intel Xeon).", "RPBE single point on a slab in our DFT code, with a search for lower electronic states, 2 runs (76 to 81 atoms): 31 to 83 s each on 16 vCPUs (AMD EPYC, Intel Xeon).", "rev-vdW-DF2 force constants of an adsorbate by finite differences in our DFT code (81 atoms): 901 s on 16 vCPUs (Intel Xeon)."]}